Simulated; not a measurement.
{"material": "amorphous Mg₀.₉Sm₀.₁O₁.₀₅ on Si₃Ge", "family": "amorphous insulators on silicon, germanium and other cubic channels", "design": {"channel": "Si3Ge", "host": "Mg", "guest": "Sm", "share": 0.1, "nitrogen": 0}, "what": "one periodic stack of amorphous Mg₀.₉Sm₀.₁O₁.₀₅ and Si₃Ge(001), with two interfaces", "formula": "Mg59Sm6Ge24O84Si64", "method": "A stack is periodic, with two abrupt interfaces on Si₃Ge(001), and has no native oxide, interlayer, hydrogen or fixed charge. The insulator has just enough extra anions to take the electrons of the faces' cut bonds. The channel is an unstrained, ordered cell of eight atoms, and not a random alloy. The insulator was melted and quenched between the faces by the learned potential PET-MAD, with every mass set to 25 u, under restraints that keep the channel whole, its back bonds free of anions, the anions apart and the film unpolarised. Then r²SCAN relaxed it for up to about eight steps at one k-point, with the channel's inner planes held, and lined up the two sides by the potentials at their atoms. The insulator's edges are medians over 6 cells of the glass alone, which PET-MAD quenched and r²SCAN relaxed. They are from PBE0 with 1/ε∞ of exact exchange, in one snapshot of PET-MAD's zero-point and 300 K vibrations. The channel's edges are HSE06's at r²SCAN's lattice, with the valence edge raised as spin–orbit coupling raises r²SCAN's. The code is our DFT code, but for the channel's lattice and spin–orbit shift and the glass's ε∞, which are VASP's.", "check_against_measurements": {"summary": "This method failed its check, against internal photoemission from one group on 12 channels and photoemission from seven groups on silicon. Between channels, a change in the insulator's conduction edge over the channel's valence edge was 0.68 eV off (root mean square), where 0.5 was allowed and predicting no change gives 0.70. A change of insulator was 0.69 eV off for electrons, against 0.64, and 0.87 for holes, against 0.92. Without silica, both were about twice as far off as predicting no change. Against internal photoemission, the conduction edges of insulators other than silica lay 0.5 eV too low on silicon, on average, and 0.5 eV too high on germanium. Barriers for holes were 0.7 eV too high on average, and Al₂O₃'s and HfO₂'s on silicon 0.9 to 2.3 eV too high. Nine of the alloy channels weren't compared, SiGe among them. The channel's gap, which the barrier for electrons subtracts, is unchecked, as are the density, the permittivity and the bonds.", "properties": {}}, "known_limit": "Where our DFT code holds a lanthanide's 4f shell in the core, it uses pslibrary's PAW files with an added f projector. That projector was set by agreement with VASP, so a repeat in VASP isn't wholly independent.", "caveats": ["The potential feels no long-range field, and it sets where the ions near the interface end up, and so the interface's dipole. Melting eight pairs again in r²SCAN moved their mean barriers by up to 0.7 eV, and the standard errors leave that out.", "A stack has a gap if r²SCAN gives it over 0.3 eV at its one k-point. The others are averaged in, and the mean is unsound if they are the majority.", "The learned potential treated Sm as Y. DFT has Sm with its 4f shell in the core, so the edges leave out any 4f levels.", "By our own rule, a cell is partly crystallised if its cations' strongest Bragg peak is over half a perfect crystal's. Glassy ones have 0.15 to 0.4 of it, and some lie between.", "The hybrid's gaps of these glasses can miss those of real films by about 2 eV either way. Silica's is 9.9 eV against a measured 8.9 (Afanas'ev and Stesmans, 2000)."], "against_photoemission": "This very pair wasn't compared. In the check's MgO on Si, the insulator's conduction edge over the channel's valence edge is 0.80 eV below one group's measured value, and the barrier for holes is 0.31 eV above what follows from that group's gap of the insulator. This design may miss by another amount.", "this_stack": {"electron_barrier_ev": 1.887, "hole_barrier_ev": 2.846, "r2scan_gap_at_one_k_point_ev": 1.196}, "mean_of_all_stacks": {"electron_barrier_ev": 1.698, "hole_barrier_ev": 3.036, "percent_with_a_gap": 100.0}, "partly_crystallised": false, "strongest_bragg_peak_of_the_cations": 0.278, "mean_atom_of_the_channel_faces": {"bonds_to_insulator_anions": 2.0, "bonds_to_insulator_cations": 0.188, "bonds_along_the_face": 0.0, "share_with_under_four_bonds": 0.0}, "largest_force_left_ev_angstrom": 0.084, "quench_ps": 14.1, "structure_from_learned_potential": {"lattice_angstrom": [[10.99, 0.0, 0.0], [0.0, 10.99, 0.0], [0.0, 0.0, 31.698]], "sites_fractional": [["Si", 0.0208, 0.0392, 0.439], ["Si", 0.2346, 0.2409, 0.4331], ["Si", 0.9604, 0.5037, 0.4377], ["Si", 0.2718, 0.7715, 0.4332], ["Si", 0.4651, 0.99, 0.4345], ["Si", 0.7631, 0.2769, 0.4351], ["Si", 0.5251, 0.5415, 0.433], ["Si", 0.7333, 0.742, 0.4289], ["Ge", 0.1188, 0.3901, 0.3964], ["Si", 0.3675, 0.1298, 0.389], ["Ge", 0.1185, 0.8808, 0.3953], ["Si", 0.383, 0.6399, 0.389], ["Ge", 0.6175, 0.3797, 0.3924], ["Si", 0.8764, 0.1349, 0.3938], ["Ge", 0.6154, 0.8854, 0.3919], ["Si", 0.8711, 0.6328, 0.3874], ["Si", 0.0017, 0.2567, 0.3488], ["Ge", 0.2468, 0.9987, 0.3466], ["Si", 0.0029, 0.7538, 0.3477], ["Ge", 0.2523, 0.5051, 0.349], ["Si", 0.4989, 0.2498, 0.3475], ["Ge", 0.7531, 0.0059, 0.3488], ["Si", 0.5042, 0.7566, 0.345], ["Ge", 0.749, 0.4991, 0.3458], ["Si", 0.1236, 0.1264, 0.3034], ["Si", 0.3764, 0.3736, 0.3034], ["Si", 0.1236, 0.6264, 0.3034], ["Si", 0.3764, 0.8736, 0.3034], ["Si", 0.6236, 0.1264, 0.3034], ["Si", 0.8764, 0.3736, 0.3034], ["Si", 0.6236, 0.6264, 0.3034], ["Si", 0.8764, 0.8736, 0.3034], ["Si", 0.9986, 0.0014, 0.261], ["Si", 0.2514, 0.2486, 0.261], ["Si", 0.9986, 0.5014, 0.261], ["Si", 0.2514, 0.7486, 0.261], ["Si", 0.4986, 0.0014, 0.261], ["Si", 0.7514, 0.2486, 0.261], ["Si", 0.4986, 0.5014, 0.261], ["Si", 0.7514, 0.7486, 0.261], ["Ge", 0.1236, 0.3736, 0.2177], ["Si", 0.3764, 0.1264, 0.2177], ["Ge", 0.1236, 0.8736, 0.2177], ["Si", 0.3764, 0.6264, 0.2177], ["Ge", 0.6236, 0.3736, 0.2177], ["Si", 0.8764, 0.1264, 0.2177], ["Ge", 0.6236, 0.8736, 0.2177], ["Si", 0.8764, 0.6264, 0.2177], ["Si", 0.9986, 0.2486, 0.1734], ["Ge", 0.2514, 0.0014, 0.1734], ["Si", 0.9986, 0.7486, 0.1734], ["Ge", 0.2514, 0.5014, 0.1734], ["Si", 0.4986, 0.2486, 0.1734], ["Ge", 0.7514, 0.0014, 0.1734], ["Si", 0.4986, 0.7486, 0.1734], ["Ge", 0.7514, 0.5014, 0.1734], ["Si", 0.1236, 0.1264, 0.13], ["Si", 0.3764, 0.3736, 0.13], ["Si", 0.1236, 0.6264, 0.13], ["Si", 0.3764, 0.8736, 0.13], ["Si", 0.6236, 0.1264, 0.13], ["Si", 0.8764, 0.3736, 0.13], ["Si", 0.6236, 0.6264, 0.13], ["Si", 0.8764, 0.8736, 0.13], ["Si", 0.0024, 0.9963, 0.0862], ["Si", 0.2551, 0.2444, 0.0867], ["Si", 0.0089, 0.4912, 0.0881], ["Si", 0.2498, 0.7498, 0.0876], ["Si", 0.5079, 0.9932, 0.0895], ["Si", 0.7491, 0.25, 0.0865], ["Si", 0.5033, 0.4978, 0.0867], ["Si", 0.7591, 0.742, 0.0868], ["Ge", 0.1292, 0.363, 0.0408], ["Si", 0.3893, 0.119, 0.0479], ["Ge", 0.1208, 0.864, 0.0406], ["Si", 0.3813, 0.6285, 0.0466], ["Ge", 0.6206, 0.3699, 0.0397], ["Si", 0.8773, 0.1236, 0.045], ["Ge", 0.6279, 0.8635, 0.0447], ["Si", 0.8921, 0.6172, 0.0456], ["Si", 0.9793, 0.2561, 0.9994], ["Ge", 0.2801, 0.9787, 0.0045], ["Si", 0.0266, 0.709, 0.9964], ["Ge", 0.2551, 0.5101, 0.0012], ["Si", 0.5153, 0.2171, 0.9985], ["Ge", 0.7395, 0.006, 0.0006], ["Si", 0.4857, 0.762, 0.0011], ["Ge", 0.7761, 0.4868, 0.9997], ["Mg", 0.1523, 0.511, 0.8404], ["Mg", 0.9635, 0.1133, 0.7422], ["Mg", 0.5518, 0.4063, 0.5193], ["Mg", 0.7083, 0.9714, 0.5919], ["O", 0.7163, 0.4368, 0.6385], ["O", 0.2694, 0.2672, 0.5695], ["O", 0.0187, 0.935, 0.8955], ["O", 0.7663, 0.7474, 0.6776], ["Mg", 0.929, 0.7105, 0.8232], ["O", 0.0045, 0.5584, 0.8009], ["O", 0.2777, 0.0176, 0.5341], ["Mg", 0.3796, 0.7972, 0.8359], ["Mg", 0.3111, 0.0789, 0.7687], ["O", 0.539, 0.7174, 0.9565], ["O", 0.7655, 0.9663, 0.9472], ["O", 0.1974, 0.1224, 0.8751], ["O", 0.3404, 0.6572, 0.7963], ["O", 0.7632, 0.5573, 0.951], ["O", 0.0819, 0.8131, 0.819], ["Mg", 0.3584, 0.1801, 0.5175], ["Mg", 0.8027, 0.574, 0.6681], ["Mg", 0.5881, 0.3859, 0.6809], ["Mg", 0.9716, 0.4861, 0.7426], ["Mg", 0.7109, 0.3817, 0.8704], ["O", 0.5627, 0.6672, 0.6149], ["O", 0.862, 0.9593, 0.626], ["O", 0.5987, 0.5675, 0.7955], ["Mg", 0.2544, 0.5973, 0.9111], ["Mg", 0.2735, 0.2749, 0.8473], ["Mg", 0.628, 0.1197, 0.5185], ["O", 0.4631, 0.4814, 0.5694], ["Mg", 0.4559, 0.9567, 0.6184], ["Mg", 0.8336, 0.3939, 0.5107], ["O", 0.9519, 0.5608, 0.4867], ["Mg", 0.4677, 0.5546, 0.8432], ["O", 0.4643, 0.5024, 0.4771], ["Mg", 0.4313, 0.316, 0.5894], ["Mg", 0.7673, 0.9316, 0.6777], ["Mg", 0.6953, 0.4289, 0.7682], ["Sm", 0.2065, 0.9122, 0.6694], ["Sm", 0.133, 0.3995, 0.5807], ["Mg", 0.0878, 0.6618, 0.5136], ["O", 0.4474, 0.4838, 0.7149], ["Mg", 0.7257, 0.7008, 0.7384], ["O", 0.0074, 0.1938, 0.9538], ["O", 0.2632, 0.8557, 0.7307], ["O", 0.23, 0.5055, 0.6338], ["O", 0.7978, 0.7896, 0.4716], ["Mg", 0.4135, 0.9107, 0.52], ["Mg", 0.9309, 0.1484, 0.539], ["O", 0.1406, 0.6207, 0.9824], ["Mg", 0.6439, 0.0852, 0.9199], ["Mg", 0.9789, 0.0949, 0.6301], ["O", 0.5726, 0.4761, 0.8881], ["Mg", 0.4379, 0.8933, 0.7441], ["O", 0.3322, 0.2472, 0.7896], ["O", 0.4482, 0.0699, 0.7251], ["O", 0.2227, 0.6969, 0.4739], ["O", 0.7807, 0.052, 0.5417], ["Mg", 0.1025, 0.0697, 0.9239], ["O", 0.8671, 0.3856, 0.4468], ["O", 0.7957, 0.5301, 0.7286], ["Mg", 0.568, 0.7729, 0.6647], ["Mg", 0.4899, 0.0756, 0.8394], ["O", 0.7601, 0.7781, 0.5578], ["O", 0.2644, 0.283, 0.7069], ["Sm", 0.1706, 0.7138, 0.7646], ["O", 0.4985, 0.9994, 0.899], ["O", 0.2003, 0.5644, 0.5477], ["O", 0.9401, 0.5644, 0.6256], ["O", 0.0155, 0.2864, 0.6326], ["O", 0.9541, 0.7405, 0.9542], ["O", 0.7448, 0.207, 0.8907], ["Mg", 0.3276, 0.4226, 0.6753], ["O", 0.5159, 0.2413, 0.5411], ["Mg", 0.3614, 0.1172, 0.914], ["O", 0.7229, 0.2533, 0.4841], ["O", 0.5305, 0.7259, 0.8659], ["O", 0.0062, 0.3048, 0.7365], ["O", 0.55, 0.7612, 0.7282], ["O", 0.6421, 0.6313, 0.4472], ["Mg", 0.4713, 0.6179, 0.7536], ["O", 0.0989, 0.7751, 0.6383], ["O", 0.1133, 0.3433, 0.8257], ["O", 0.8779, 0.3583, 0.9826], ["Mg", 0.6755, 0.7082, 0.831], ["O", 0.6265, 0.1232, 0.9836], ["O", 0.4452, 0.25, 0.9563], ["O", 0.0546, 0.0698, 0.5747], ["O", 0.6135, 0.9426, 0.6461], ["O", 0.8134, 0.7109, 0.8761], ["O", 0.3247, 0.4852, 0.9527], ["Mg", 0.6279, 0.5189, 0.5923], ["O", 0.1344, 0.0948, 0.7703], ["Mg", 0.2244, 0.1056, 0.5857], ["O", 0.37, 0.8778, 0.4517], ["O", 0.5435, 0.9499, 0.5631], ["Mg", 0.879, 0.3888, 0.6131], ["Mg", 0.1097, 0.9533, 0.5312], ["Mg", 0.432, 0.379, 0.91], ["Mg", 0.3806, 0.1669, 0.6776], ["Mg", 0.7699, 0.1718, 0.8288], ["O", 0.0949, 0.5928, 0.7174], ["Sm", 0.3581, 0.6457, 0.6008], ["O", 0.2466, 0.0478, 0.9568], ["O", 0.7784, 0.3442, 0.8133], ["Sm", 0.0783, 0.0189, 0.8298], ["O", 0.0869, 0.6153, 0.8867], ["O", 0.3158, 0.058, 0.6348], ["O", 0.7873, 0.7827, 0.7897], ["Mg", 0.6317, 0.6238, 0.9157], ["Mg", 0.871, 0.8532, 0.9162], ["O", 0.3155, 0.4755, 0.8666], ["O", 0.9015, 0.0709, 0.806], ["O", 0.6406, 0.0717, 0.8038], ["Sm", 0.9259, 0.7764, 0.6058], ["O", 0.063, 0.0708, 0.6833], ["Mg", 0.9159, 0.5881, 0.9109], ["Mg", 0.4527, 0.8323, 0.9154], ["Mg", 0.8813, 0.2842, 0.9213], ["O", 0.3921, 0.9512, 0.8046], ["O", 0.3769, 0.809, 0.642], ["O", 0.4319, 0.229, 0.8722], ["O", 0.455, 0.309, 0.6494], ["O", 0.1303, 0.138, 0.4455], ["Mg", 0.9435, 0.3988, 0.8285], ["Mg", 0.8533, 0.8984, 0.5164], ["Mg", 0.7834, 0.6506, 0.5125], ["O", 0.3042, 0.2851, 0.4738], ["O", 0.5036, 0.0434, 0.4803], ["Mg", 0.1587, 0.2757, 0.7696], ["O", 0.9811, 0.0126, 0.4882], ["Mg", 0.0955, 0.6052, 0.6575], ["O", 0.7831, 0.0361, 0.7272], ["Mg", 0.6211, 0.124, 0.7426], ["Mg", 0.3437, 0.5953, 0.51], ["Mg", 0.1215, 0.7903, 0.8825], ["O", 0.3901, 0.8673, 0.984], ["Mg", 0.0966, 0.2514, 0.6859], ["O", 0.4188, 0.7366, 0.5397], ["Mg", 0.4253, 0.327, 0.7477], ["Mg", 0.7753, 0.9602, 0.7838], ["O", 0.8847, 0.4255, 0.8864], ["O", 0.938, 0.3281, 0.553], ["Mg", 0.5811, 0.7721, 0.565], ["O", 0.7091, 0.4991, 0.5349], ["O", 0.2958, 0.7712, 0.8916], ["O", 0.0094, 0.8043, 0.5401], ["O", 0.6027, 0.3006, 0.7358]]}, "structure_after_r2scan": {"lattice_angstrom": [[10.99, 0.0, 0.0], [0.0, 10.99, 0.0], [0.0, 0.0, 31.698]], "sites_fractional": [["Si", 0.0171, 0.0394, 0.4373], ["Si", 0.2309, 0.2399, 0.4324], ["Si", 0.9549, 0.5026, 0.4365], ["Si", 0.2678, 0.7712, 0.4313], ["Si", 0.4606, 0.9895, 0.4332], ["Si", 0.7609, 0.2748, 0.4334], ["Si", 0.5198, 0.5396, 0.4316], ["Si", 0.7281, 0.74, 0.4276], ["Ge", 0.1159, 0.3907, 0.3966], ["Si", 0.3648, 0.1307, 0.3886], ["Ge", 0.1136, 0.8801, 0.3947], ["Si", 0.3797, 0.6393, 0.3879], ["Ge", 0.6131, 0.3775, 0.3922], ["Si", 0.8741, 0.1348, 0.3925], ["Ge", 0.6126, 0.8863, 0.3917], ["Si", 0.8675, 0.633, 0.3867], ["Si", 0.0011, 0.2564, 0.3483], ["Ge", 0.2457, 0.9976, 0.3463], ["Si", 0.0007, 0.7521, 0.3468], ["Ge", 0.2505, 0.5035, 0.3483], ["Si", 0.497, 0.2481, 0.3467], ["Ge", 0.7521, 0.0045, 0.348], ["Si", 0.5031, 0.7558, 0.3446], ["Ge", 0.7468, 0.497, 0.3456], ["Si", 0.1236, 0.1264, 0.3034], ["Si", 0.3764, 0.3736, 0.3034], ["Si", 0.1236, 0.6264, 0.3034], ["Si", 0.3764, 0.8736, 0.3034], ["Si", 0.6236, 0.1264, 0.3034], ["Si", 0.8764, 0.3736, 0.3034], ["Si", 0.6236, 0.6264, 0.3034], ["Si", 0.8764, 0.8736, 0.3034], ["Si", 0.9986, 0.0014, 0.261], ["Si", 0.2514, 0.2486, 0.261], ["Si", 0.9986, 0.5014, 0.261], ["Si", 0.2514, 0.7486, 0.261], ["Si", 0.4986, 0.0014, 0.261], ["Si", 0.7514, 0.2486, 0.261], ["Si", 0.4986, 0.5014, 0.261], ["Si", 0.7514, 0.7486, 0.261], ["Ge", 0.1236, 0.3736, 0.2177], ["Si", 0.3764, 0.1264, 0.2177], ["Ge", 0.1236, 0.8736, 0.2177], ["Si", 0.3764, 0.6264, 0.2177], ["Ge", 0.6236, 0.3736, 0.2177], ["Si", 0.8764, 0.1264, 0.2177], ["Ge", 0.6236, 0.8736, 0.2177], ["Si", 0.8764, 0.6264, 0.2177], ["Si", 0.9986, 0.2486, 0.1734], ["Ge", 0.2514, 0.0014, 0.1734], ["Si", 0.9986, 0.7486, 0.1734], ["Ge", 0.2514, 0.5014, 0.1734], ["Si", 0.4986, 0.2486, 0.1734], ["Ge", 0.7514, 0.0014, 0.1734], ["Si", 0.4986, 0.7486, 0.1734], ["Ge", 0.7514, 0.5014, 0.1734], ["Si", 0.1236, 0.1264, 0.13], ["Si", 0.3764, 0.3736, 0.13], ["Si", 0.1236, 0.6264, 0.13], ["Si", 0.3764, 0.8736, 0.13], ["Si", 0.6236, 0.1264, 0.13], ["Si", 0.8764, 0.3736, 0.13], ["Si", 0.6236, 0.6264, 0.13], ["Si", 0.8764, 0.8736, 0.13], ["Si", 0.0016, 0.9965, 0.0864], ["Si", 0.2539, 0.2451, 0.0869], ["Si", 0.0083, 0.491, 0.0879], ["Si", 0.2487, 0.7501, 0.0877], ["Si", 0.5074, 0.9936, 0.0896], ["Si", 0.7477, 0.2505, 0.0866], ["Si", 0.5025, 0.4981, 0.0871], ["Si", 0.7582, 0.7429, 0.087], ["Ge", 0.1283, 0.3629, 0.0401], ["Si", 0.3872, 0.1195, 0.0483], ["Ge", 0.119, 0.8654, 0.0403], ["Si", 0.3803, 0.6284, 0.0471], ["Ge", 0.6184, 0.3712, 0.0396], ["Si", 0.8757, 0.1233, 0.0454], ["Ge", 0.6268, 0.8638, 0.0444], ["Si", 0.8899, 0.6176, 0.0459], ["Si", 0.9755, 0.2564, 0.9998], ["Ge", 0.2793, 0.9794, 0.0054], ["Si", 0.0242, 0.7086, 0.9972], ["Ge", 0.2532, 0.5121, 0.0021], ["Si", 0.5122, 0.2178, 0.9993], ["Ge", 0.7365, 0.0086, 0.0011], ["Si", 0.4827, 0.7623, 0.0015], ["Ge", 0.7742, 0.4871, 0.0007], ["Mg", 0.1386, 0.5019, 0.8436], ["Mg", 0.9551, 0.1103, 0.7419], ["Mg", 0.5414, 0.4062, 0.5192], ["Mg", 0.7043, 0.9675, 0.5911], ["O", 0.7085, 0.4321, 0.6379], ["O", 0.2683, 0.2596, 0.568], ["O", 0.0147, 0.9316, 0.8981], ["O", 0.7663, 0.7447, 0.6772], ["Mg", 0.9208, 0.7058, 0.8243], ["O", 0.9939, 0.5519, 0.8018], ["O", 0.2727, 0.0125, 0.5327], ["Mg", 0.3744, 0.7942, 0.8368], ["Mg", 0.3061, 0.0775, 0.7687], ["O", 0.535, 0.7165, 0.957], ["O", 0.7604, 0.966, 0.9479], ["O", 0.195, 0.1237, 0.8771], ["O", 0.3423, 0.6521, 0.7975], ["O", 0.757, 0.553, 0.9513], ["O", 0.0735, 0.8061, 0.821], ["Mg", 0.3563, 0.1755, 0.5167], ["Mg", 0.7955, 0.5691, 0.6679], ["Mg", 0.5829, 0.381, 0.6808], ["Mg", 0.9605, 0.4796, 0.7429], ["Mg", 0.7033, 0.3794, 0.8706], ["O", 0.5597, 0.6655, 0.6145], ["O", 0.858, 0.9577, 0.6253], ["O", 0.5928, 0.5618, 0.796], ["Mg", 0.2491, 0.595, 0.9119], ["Mg", 0.2693, 0.2752, 0.8478], ["Mg", 0.6248, 0.1165, 0.5172], ["O", 0.4565, 0.4766, 0.5695], ["Mg", 0.4542, 0.9577, 0.6183], ["Mg", 0.8231, 0.3881, 0.5099], ["O", 0.9498, 0.5586, 0.4855], ["Mg", 0.4588, 0.5523, 0.8431], ["O", 0.4583, 0.5014, 0.4758], ["Mg", 0.4278, 0.3103, 0.5892], ["Mg", 0.7639, 0.9296, 0.6773], ["Mg", 0.6864, 0.4244, 0.7684], ["Sm", 0.2008, 0.9083, 0.6698], ["Sm", 0.1256, 0.3934, 0.578], ["Mg", 0.0834, 0.662, 0.5114], ["O", 0.4405, 0.4813, 0.7144], ["Mg", 0.7228, 0.699, 0.7378], ["O", 0.0029, 0.1932, 0.9544], ["O", 0.2606, 0.8452, 0.7313], ["O", 0.2222, 0.4949, 0.6333], ["O", 0.7926, 0.7854, 0.4705], ["Mg", 0.4101, 0.9082, 0.5192], ["Mg", 0.9226, 0.1438, 0.5379], ["O", 0.1393, 0.6224, 0.9828], ["Mg", 0.6374, 0.0833, 0.9205], ["Mg", 0.973, 0.094, 0.629], ["O", 0.566, 0.4755, 0.8882], ["Mg", 0.4319, 0.8881, 0.7451], ["O", 0.3253, 0.2456, 0.7896], ["O", 0.4406, 0.0638, 0.725], ["O", 0.2189, 0.6965, 0.4718], ["O", 0.7753, 0.0459, 0.5406], ["Mg", 0.0988, 0.0677, 0.9256], ["O", 0.8614, 0.3855, 0.4458], ["O", 0.7858, 0.5257, 0.7282], ["Mg", 0.5613, 0.773, 0.6643], ["Mg", 0.4828, 0.0725, 0.8402], ["O", 0.754, 0.7744, 0.5561], ["O", 0.2571, 0.278, 0.7065], ["Sm", 0.1642, 0.7016, 0.7663], ["O", 0.4923, 0.9976, 0.8997], ["O", 0.195, 0.5657, 0.5458], ["O", 0.9327, 0.5562, 0.6257], ["O", 0.0063, 0.2812, 0.6323], ["O", 0.9493, 0.7368, 0.9551], ["O", 0.7383, 0.2043, 0.8912], ["Mg", 0.3218, 0.4157, 0.6748], ["O", 0.5139, 0.2389, 0.54], ["Mg", 0.3566, 0.1177, 0.9148], ["O", 0.7226, 0.2446, 0.4821], ["O", 0.5247, 0.724, 0.8661], ["O", 0.9974, 0.3001, 0.7367], ["O", 0.547, 0.7583, 0.7283], ["O", 0.637, 0.6288, 0.4453], ["Mg", 0.4693, 0.6142, 0.7536], ["O", 0.1089, 0.759, 0.6346], ["O", 0.1043, 0.3358, 0.8261], ["O", 0.8734, 0.3576, 0.983], ["Mg", 0.6688, 0.7021, 0.8311], ["O", 0.6233, 0.1246, 0.9839], ["O", 0.4417, 0.2497, 0.9568], ["O", 0.0496, 0.0676, 0.5732], ["O", 0.6114, 0.9418, 0.6456], ["O", 0.8063, 0.7077, 0.877], ["O", 0.3223, 0.4853, 0.9534], ["Mg", 0.6203, 0.5159, 0.592], ["O", 0.1293, 0.0911, 0.7684], ["Mg", 0.2203, 0.1, 0.5844], ["O", 0.3654, 0.8775, 0.4493], ["O", 0.5385, 0.9468, 0.5625], ["Mg", 0.8704, 0.3833, 0.613], ["Mg", 0.104, 0.952, 0.5291], ["Mg", 0.4271, 0.378, 0.9105], ["Mg", 0.3747, 0.1628, 0.6776], ["Mg", 0.7606, 0.1679, 0.8291], ["O", 0.0837, 0.5828, 0.7168], ["Sm", 0.3444, 0.6469, 0.601], ["O", 0.244, 0.0472, 0.9577], ["O", 0.7687, 0.3394, 0.8133], ["Sm", 0.0745, 0.0169, 0.8306], ["O", 0.0799, 0.6105, 0.8885], ["O", 0.3123, 0.0573, 0.6337], ["O", 0.7813, 0.7783, 0.7899], ["Mg", 0.6267, 0.6231, 0.9159], ["Mg", 0.8656, 0.8508, 0.9178], ["O", 0.3062, 0.4703, 0.8672], ["O", 0.8931, 0.0688, 0.806], ["O", 0.6323, 0.0666, 0.8041], ["Sm", 0.922, 0.7696, 0.6056], ["O", 0.052, 0.0675, 0.6829], ["Mg", 0.9087, 0.5841, 0.912], ["Mg", 0.4461, 0.8309, 0.9164], ["Mg", 0.874, 0.2821, 0.9222], ["O", 0.3829, 0.949, 0.8055], ["O", 0.3788, 0.8113, 0.6428], ["O", 0.4285, 0.2279, 0.8724], ["O", 0.4508, 0.3031, 0.6493], ["O", 0.1278, 0.136, 0.4446], ["Mg", 0.9337, 0.3915, 0.8283], ["Mg", 0.8486, 0.8939, 0.5151], ["Mg", 0.7766, 0.6472, 0.5113], ["O", 0.299, 0.2819, 0.4738], ["O", 0.4991, 0.0404, 0.4795], ["Mg", 0.1509, 0.2719, 0.7697], ["O", 0.9756, 0.011, 0.4861], ["Mg", 0.0886, 0.5928, 0.6571], ["O", 0.7755, 0.0316, 0.7274], ["Mg", 0.6135, 0.1191, 0.7429], ["Mg", 0.338, 0.5964, 0.5083], ["Mg", 0.1136, 0.7857, 0.8843], ["O", 0.3867, 0.8667, 0.9844], ["Mg", 0.0875, 0.2476, 0.686], ["O", 0.4154, 0.7348, 0.5376], ["Mg", 0.4187, 0.3256, 0.7479], ["Mg", 0.7682, 0.9562, 0.7841], ["O", 0.8784, 0.422, 0.8864], ["O", 0.9252, 0.3215, 0.5524], ["Mg", 0.5756, 0.7685, 0.5645], ["O", 0.7012, 0.4966, 0.5335], ["O", 0.2891, 0.7683, 0.8923], ["O", 0.0049, 0.8032, 0.5378], ["O", 0.5949, 0.2958, 0.7357]]}, "definitions": "The barrier for holes is the channel's valence edge less the insulator's, and that for electrons is the insulator's conduction edge less the channel's. By our own rule, the glass's valence edge passes over one filled level for every 20 anions, which in oxides usually puts it 0.2 to 0.7 eV under the highest, and with nitrogen can put it further. Its conduction edge passes over up to as many empty levels that are spread over fewer than ten atoms.", "run_times": ["r²SCAN and HSE06 on the channel's crystal in our DFT code (8 atoms): 120 s on 16 vCPUs (Intel Xeon).", "melt, quench and vibrations of the glass with PET-MAD, 6 runs (125 atoms): 2,139 to 2,365 s each on 4 vCPUs (AMD EPYC).", "r²SCAN relaxation of the glass in our DFT code, 6 runs (125 atoms): 99 to 243 s each on 16 vCPUs (AMD EPYC).", "levels of the glass in our DFT code, once with HSE06 and twice with dielectric-dependent PBE0, 6 runs (125 atoms): 297 to 491 s each on 16 vCPUs (AMD EPYC, Intel Xeon).", "melt and quench of the insulator on the channel with PET-MAD, 10 runs (237 atoms): 718 to 1,491 s each on 16 vCPUs (AMD EPYC, Intel Xeon).", "r²SCAN relaxation of the stack in our DFT code, 10 runs (237 atoms): 140 to 295 s each on 16 vCPUs (AMD EPYC)."]}